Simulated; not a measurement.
{"formula": "LaCo2Si", "space_group": "R-3m", "property": "magnetic moments under pressure", "method": {"name": "r²SCAN, from cells of slightly less and more volume with the shape and atoms relaxed, at 0 K", "program": "dft", "known_error": "In our tests of r²SCAN on three strongly magnetic metals, the net moment's fall with pressure was within 12% of the measured one in two of them, but three times too small in YFe₂, and in 29 crystals whose d ln m/d ln V was 1 or more, another meta-GGA found no magnetic order in half, and typically differed by a factor of two in the rest."}, "notes": ["The remaining notes are on the crystal's structure and ground state.", "r²SCAN puts the magnetic metals Cr, Fe and Co too low in energy beside many of their compounds, so one that has been made can seem unstable, most of all where that element is among its competing phases.", "r²SCAN can give a metal moments that are too large, or that the real one lacks, and can choose the wrong order."], "values": {"log_moment_slope_with_log_volume": 0.95, "hydrostatic_bulk_modulus_GPa": 94.0}, "structure": {"cell": {"a": 4.074, "c": 15.489}, "sites": [["La", "3a", 0, 0, 0], ["Co", "6c", 0, 0, 0.1814], ["Si", "3b", 0, 0, 0.5]], "relaxed_in": "r²SCAN", "starting_structure": "a calculated one from the Alexandria database"}, "ground_state": {"method": "r²SCAN", "program": "dft", "energy_above_hull_meV_per_atom": 99, "magnetic_order": "antiferromagnetic"}, "notes_on_the_results": {"notes": ["With 2% less and more volume (steps of 0.02 in ln V), and the shape and atoms relaxed, in the same magnetic order, the pressure changes by +1.95 and −1.81 GPa, which is a bulk modulus of 94.0 GPa. Each 1% of volume changes a by 0.24% and c by 0.53%.", "The integral of the spin density's size, which is 1.00 μB per atom, changes by −1.98% when squeezed and by +1.83% when stretched, so d ln m/d ln V is 0.95."]}, "run_times": {"this_property": ["r²SCAN relaxation in a fixed cell, 5 runs (8 atoms, 722 k-points, spin-polarised): from 14 s (1 step) to 36 s (3 steps) on 16 vCPUs (Intel Xeon), summing to 2.1 min."]}}